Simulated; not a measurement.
{"formula": "PtSbAs", "space_group": "P2_1/c", "property": "relaxed structure and formation energy", "method": {"name": "r²SCAN", "program": "dft", "known_error": "On compounds other than oxides and halides in our tests, it missed measured formation enthalpies by 0.06 eV per atom and volumes by 1.6% on average. Its competing phases and elements may have used any of our builds. Put on one zero, their energies agreed within 0.13 meV per atom in nine of ten, but about one magnetic run in fifty ended in another state."}, "notes": ["A learned potential took the relaxation's first steps, and DFT finished it. No distortion of lower symmetry was looked for, except any that an order of spins or orbitals brings, so the crystal may be unstable against one.", "The values with spin–orbit coupling rest on a further run, with no atom moved. All the others leave it out.", "The hull is built from a list of measured and predicted phases of these elements, in the same method. Most of those were relaxed by a learned potential and then loosely by DFT, which in a few left the potential's cell as it was.", "In our tests the cohesive energies of 22 transition metals missed by 0.4 eV per atom on average, and a compound carries its elements' errors in proportion.", "The states at the Fermi level are averaged over about 0.1 eV.", "The formation energy is relative to fcc Pt, rhombohedral Sb and black As (not its usual form)."], "structure": {"cell": {"a": 6.461, "b": 6.27, "c": 6.468, "beta": 103.78}, "sites": [["Pt", "4e", 0.2386, 0.0091, 0.2455], ["Sb", "4e", 0.3496, 0.6225, 0.1494], ["As", "4e", 0.1411, 0.1281, 0.8587]], "relaxed_in": "r²SCAN", "before_relaxation": {"source": "a calculated one from the Alexandria database", "space_group": "P2_1/c", "cell": {"a": 6.506, "b": 6.314, "c": 6.51, "beta": 103.09}, "sites": [["Pt", "4e", 0.2385, 0.0095, 0.2459], ["Sb", "4e", 0.3507, 0.6227, 0.149], ["As", "4e", 0.1396, 0.1284, 0.8605]]}}, "values": {"formation_energy_eV_per_atom": -0.519, "energy_above_hull_meV_per_atom": 42, "cohesive_energy_eV_per_atom": 4.22, "band_gap_eV": 0.0, "states_at_fermi_level_per_eV_per_atom": 0.14, "unenhanced_sommerfeld_coefficient_mJ_per_K2_per_mol_of_atoms": 0.32, "density_g_per_cm3": 10.23, "volume_Å3_per_atom": 21.21, "magnetic_order": "none", "formation_energy_with_spin_orbit_eV_per_atom": -0.511, "band_gap_with_spin_orbit_eV": 0.0, "states_at_fermi_level_with_spin_orbit_per_eV_per_atom": 0.14, "dimensions_of_bonding": 3, "is_polar": false, "nearest_neighbours_Å": {"Pt–As": 2.52, "Sb–As": 2.64}, "neighbours": {"Pt": "3 As (1 at 2.52 and 2 at 2.54 Å) and 3 Sb (1 at 2.64, 1 at 2.67 and 1 at 2.68 Å)", "Sb": "1 As at 2.64 Å and 3 Pt (1 at 2.64, 1 at 2.67 and 1 at 2.68 Å) [1 more As at 3.52 Å]", "As": "3 Pt (1 at 2.52 and 2 at 2.54 Å) and 1 Sb at 2.64 Å [AsPt₃Sb tetrahedron, angles 99 to 122°]"}, "shortest_distances_of_other_pairs_Å": {"Sb–Sb": 3.42, "Pt–Pt": 3.87}, "lowest_mixture_of_other_formulas": [{"formula": "PtAs2", "space_group": "Pa-3", "share_of_atoms": 0.5, "formation_energy_eV_per_atom": -0.592, "structure_is_from": "the Materials Project"}, {"formula": "PtSb2", "space_group": "Pa-3", "share_of_atoms": 0.5, "formation_energy_eV_per_atom": -0.53, "structure_is_from": "the Materials Project"}], "energy_above_that_mixture_meV_per_atom": 42}, "notes_on_the_results": {"notes": ["Through its 3 As, Pt shares an edge with 1 Pt, and corners with 4 Pt (Pt–As–Pt 122°). That count leaves out Sb.", "Another structure of this formula, one built by analogy with a form of PtBiSb, in space group P2_13, lies 24 meV per atom below the crystal. That structure has a formation energy of −0.542 eV per atom and 20.4 Å³ per atom, and is listed with 12 atoms in its primitive cell. On its own mesh of k-points, that structure's gap is 0.2 eV in r²SCAN (a full calculation, which looks between those k-points, may find it up to 1 eV narrower, or closed).", "No lower state came from starting with parallel spins.", "Its electrons could fill whole bands, but these overlap the next by at least 0.89 eV."]}, "run_times": {"relaxation_and_ground_state": ["The learned potential PET-MAD, first guess at the structure, which DFT may not use (12 atoms): 7 s on 4 vCPUs (AMD EPYC).", "r²SCAN single point, 2 runs (12 atoms): 21 s (36 k-points, spin-polarised) and 28 s (126 k-points, light settings) on 4 vCPUs (Intel Xeon).", "r²SCAN single point, 3 runs (12 atoms): from 7 s to 11 s (both of those: 126 k-points, spin-polarised, light settings) on 16 vCPUs, summing to 26 s.", "r²SCAN relaxation, 2 runs (12 atoms): 20 s (150 k-points, 6 steps) and 31 s (360 k-points, 5 steps) on 16 vCPUs (Intel Xeon).", "r²SCAN single point with band energies (12 atoms, 180 k-points, bands at 258 k-points): 17 s on 16 vCPUs (Intel Xeon).", "r²SCAN single point with density of states (12 atoms, 80 k-points, 640-point k-mesh for the density of states): 15 s on 16 vCPUs (Intel Xeon).", "r²SCAN+SOC single point with density of states (12 atoms, 80 k-points, 640-point k-mesh for the density of states): 55 s on 16 vCPUs (Intel Xeon).", "Together these used 47 vCPU-minutes."]}}